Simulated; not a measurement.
{"formula": "Na2GdYO4", "space_group": "I-4m2", "property": "altermagnetism and spin splitting", "method": {"name": "r²SCAN", "program": "dft", "known_error": "Its classing of a given order agreed with a second analysis for all 137 antiferromagnets in our tests, so it is as sure as the calculated order and structure."}, "notes": ["The remaining notes are on the crystal's structure and ground state.", "The gap in r²SCAN is typically 20 to 30% too narrow, by our tests.", "r²SCAN can choose the wrong magnetic order, or give one to a crystal that really has none."], "values": {"is_altermagnet": false, "largest_spin_moment_within_a_sphere_μB": 6.86}, "structure": {"cell": {"a": 4.624, "c": 10.357}, "sites": [["Na", "2a", 0, 0, 0], ["Na", "2c", 0, 0.5, 0.25], ["Gd", "2b", 0, 0, 0.5], ["Y", "2d", 0, 0.5, 0.75], ["O", "4e", 0, 0, 0.2751], ["O", "4f", 0, 0.5, 0.5305]], "relaxed_in": "r²SCAN", "starting_structure": "a calculated one from the Open Quantum Materials Database"}, "ground_state": {"method": "r²SCAN", "program": "dft", "energy_above_hull_meV_per_atom": 2, "magnetic_order": "antiferromagnetic"}, "notes_on_the_results": {"notes": ["In the calculated order, spins are opposed in all of the Gd–Gd pairs at 4.62 Å and in half at 6.12 Å. The real crystal's pattern can be another.", "It isn't an altermagnet, since a translation takes one spin's atoms to the other's, which makes the two spins' bands the same at every k-point. None of the orders that were searched is one."]}}